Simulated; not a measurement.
{"material": "amorphous SiO₂/largely crystalline HfO₂ with an oxide layer of 50% Dy and 50% Sn", "family": "dipole layers between amorphous silica and largely crystalline hafnia", "design": {"dopant": "Sn", "codopant": "Dy", "share": 50}, "added_cations_1e14_per_cm2": {"Dy": 3.63, "Sn": 3.63}, "method": "Learned potentials made this structure. NEP89 quenched the two films, and PET-MAD relaxed them, and then, with every mass set to 25 u, melted the middle of the stack at 5000 K, held it at 3200 K for 4.5 ps, cooled it to 1400 K in 9 ps and then to 100 K, and relaxed it. r²SCAN in our DFT code at 500 eV (PAW, Γ point, dipole correction) then relaxed it for up to 12 steps, towards 0.12 eV/Å. Atoms tagged 0 stayed where the potentials put them, and those tagged 2 moved as one body. The undoped stacks' and crystalline oxides' values were calculated beforehand in our DFT code, with the same PAW files. A threshold shift is the vacuum step of a blank, which is the same stack with a layer of HfO₂, less this stack's. The learned potential is poor for open 4f shells, so it melted Y in place of Dy, and only the DFT relaxation tells the two apart. There Dy is trivalent, with its 4f electrons held in the core, so their levels are left out of the gap.", "check_against_measurements": "This method missed its check: for six elements, differences between mean shifts were 0.32 V off, where 0.25 was allowed and predicting no change gives 0.44. That supports a large change's direction, and not its size. The other quantities are unchecked. Measured with Dy alone, in other stacks: about −0.25 V from a 1 nm cap, of which an unknown share reached the interface (Van Elshocht et al., Journal of Vacuum Science and Technology B 27, 209, 2009). No measured shift was compared for Sn.", "limits": "There is no silicon channel, gate metal or fixed charge, and the layer was put at the interface by hand. The potentials have no explicit long-range electrostatics. PET-MAD's energies favour large dipoles more than r²SCAN's do, so it probably exaggerates differences between layers. The slab's free faces can set its gap. The melt's height is fixed by an assumed volume for each oxide, which the added thickness mostly repeats.", "note": "This is one small glass. Its step scatters from glass to glass by 0.6 to 1.2 V, depending on the layer, so only the mean of many is a prediction. A state's shares are as our DFT code divides it among the atoms, and another division would give other shares.", "caution": "Some of these results are doubtful; see the notes after them.", "zero_of_the_shifts": "The blank only adds HfO₂ to HfO₂, which should shift nothing, yet its vacuum step lies 0.26 ± 0.05 V from that of the stack with no layer, for an unknown cause. So the zero of these shifts is unsure by about that much, and those from the blank were mostly more negative than the measured ones. This layer's mean shift is negative from the blank and positive from the stack with no layer, so the calculation doesn't show which way it moves a threshold.", "threshold_shift_of_all_cells_V": {"mean": -0.231, "standard_error": 0.069, "cells": 121, "mean_from_the_stack_with_no_layer": 0.03}, "r2SCAN": {"vacuum_step_hafnia_less_silica_eV": -1.266, "slab_gap_eV": 2.436, "highest_filled_state_shares": {"O": 0.93, "Si": 0.01, "Hf": 0.03, "Sn": 0.01, "Dy": 0.03}, "lowest_empty_state_shares": {"O": 0.56, "Si": 0.02, "Hf": 0.01, "Sn": 0.37, "Dy": 0.03}, "threshold_shift_V": -0.588, "largest_force_left_eV_per_angstrom": 0.104, "dopants": {"Dy": {"effective_coordination_number": 5.17, "oxygen_bond_angstrom": 2.239, "share_of_its_oxygens_on_Si": 0.25, "share_of_its_oxygens_on_Hf": 0.5}, "Sn": {"effective_coordination_number": 4.73, "oxygen_bond_angstrom": 2.03, "share_of_its_oxygens_on_Si": 0.44, "share_of_its_oxygens_on_Hf": 0.25}}, "Si_O_Si_bridges": 43, "oxygens_on_one_Si": 10, "O_O_bonds": 0}, "structure_from_the_learned_potentials": {"cell_angstrom": [10.5, 10.5, 29.0], "elements": "O O O O O O O O O O Si O O Si O Si O Si Si Si O O Si O Si Si O O O O O O O O O Si Si Si Si O O O O Si Si Si Si O O O O O O Si O Si Si Si O Si Si O O O Si O O O O O O O Hf O O Hf O O O Hf Hf O Hf O Hf Hf Hf Hf O Hf O O Hf O O O Hf Hf Hf O O O O O O O O O O O O Hf Hf O Hf Hf O O O Hf O O Hf O O O O O Hf O O O O O O Hf O O Hf O O O O Hf O Sn O O Sn O Sn O O O O O O O Dy O Dy Dy Sn O O Dy", "tags": "0000001010011001100101110011100000010111111100110101001010111010101111111112112222111122112121221122222111122212112212111111212121221221221122221111111111111111111111", "positions_angstrom": [[5.554, 1.892, 6.197], [6.562, 4.452, 5.689], [10.26, 9.547, 7.634], [0.335, 1.472, 8.753], [4.855, 10.169, 7.562], [3.696, 0.195, 5.221], [0.642, 3.926, 12.507], [0.95, 10.071, 5.308], [0.185, 1.846, 14.402], [6.982, 8.707, 7.662], [5.445, 3.518, 6.491], [6.356, 6.951, 14.563], [4.466, 0.893, 11.49], [2.313, 3.588, 6.125], [0.058, 5.784, 7.9], [3.467, 7.244, 9.491], [2.516, 5.72, 12.667], [0.138, 5.9, 6.286], [1.889, 1.726, 8.357], [3.076, 7.186, 12.365], [4.656, 7.613, 8.467], [2.526, 5.966, 9.07], [4.773, 7.102, 14.972], [7.873, 3.368, 9.284], [2.177, 0.62, 5.681], [10.296, 10.442, 8.963], [6.547, 4.804, 12.719], [1.016, 10.016, 14.245], [9.401, 2.468, 11.096], [8.821, 9.131, 5.604], [3.919, 3.954, 6.033], [5.776, 3.847, 8.081], [0.394, 7.495, 5.936], [2.238, 0.575, 7.289], [6.264, 9.827, 5.421], [5.889, 0.154, 11.156], [7.304, 8.705, 6.049], [3.093, 1.719, 11.286], [0.892, 5.772, 9.277], [9.381, 8.162, 13.99], [8.757, 0.542, 9.318], [6.63, 5.54, 10.221], [2.465, 8.528, 9.515], [2.26, 4.12, 12.651], [7.601, 5.665, 6.131], [6.919, 4.729, 8.885], [8.237, 1.939, 10.05], [6.3, 9.804, 12.465], [7.612, 5.646, 7.754], [3.122, 3.347, 11.508], [9.173, 5.46, 5.685], [1.869, 8.233, 12.045], [2.057, 3.175, 7.672], [10.387, 9.056, 6.092], [0.315, 9.696, 10.295], [5.102, 0.3, 6.077], [7.416, 5.69, 11.664], [5.566, 8.991, 8.427], [0.476, 4.404, 10.015], [1.586, 1.032, 13.962], [10.058, 3.939, 11.287], [7.103, 7.134, 5.594], [4.009, 7.078, 11.036], [1.957, 2.213, 5.259], [1.216, 8.4, 10.556], [1.336, 4.87, 5.775], [5.746, 9.598, 9.91], [7.483, 7.25, 11.99], [2.784, 3.508, 14.044], [0.413, 7.038, 10.193], [2.733, 1.526, 9.713], [6.913, 1.379, 10.823], [4.807, 3.008, 18.535], [8.524, 2.266, 16.306], [8.276, 6.922, 20.048], [1.26, 7.217, 22.247], [5.862, 3.142, 15.302], [9.939, 4.131, 17.882], [8.26, 5.852, 23.722], [10.01, 4.552, 23.351], [4.763, 1.968, 22.25], [4.763, 5.849, 23.719], [10.016, 5.557, 19.597], [8.154, 1.703, 20.047], [1.235, 2.846, 18.475], [8.164, 8.23, 18.314], [6.508, 9.801, 23.349], [6.513, 4.556, 23.35], [10.037, 6.869, 18.079], [6.489, 0.278, 19.627], [6.509, 8.328, 21.957], [4.741, 6.973, 20.068], [1.259, 1.966, 22.251], [1.24, 6.936, 20.078], [1.259, 8.657, 23.772], [8.258, 0.599, 23.726], [4.767, 8.222, 18.32], [10.0, 0.23, 19.68], [10.008, 9.803, 23.35], [3.011, 3.078, 21.965], [10.01, 3.078, 21.963], [8.257, 8.658, 23.769], [4.764, 3.408, 23.776], [4.708, 9.664, 19.8], [1.273, 9.639, 19.815], [2.979, 7.019, 18.152], [1.332, 4.443, 19.695], [4.757, 0.599, 23.722], [10.01, 8.328, 21.96], [3.01, 8.329, 21.96], [2.932, 0.933, 14.891], [8.26, 7.216, 22.244], [3.025, 5.67, 19.624], [6.385, 1.621, 18.009], [4.759, 7.217, 22.245], [3.011, 4.552, 23.352], [1.299, 1.634, 20.159], [1.261, 5.848, 23.72], [6.447, 6.936, 18.156], [6.551, 5.573, 19.637], [8.324, 4.415, 19.854], [1.413, 2.866, 16.475], [1.207, 8.216, 18.316], [2.954, 9.551, 17.856], [8.261, 3.409, 23.776], [6.466, 9.479, 17.989], [10.008, 5.8, 21.764], [4.708, 4.445, 19.908], [8.26, 1.966, 22.251], [3.305, 4.323, 17.73], [1.26, 3.406, 23.779], [3.003, 0.55, 21.765], [6.532, 4.122, 18.128], [3.01, 5.801, 21.765], [10.006, 0.55, 21.766], [2.988, 0.294, 19.628], [4.76, 8.657, 23.773], [6.507, 0.551, 21.765], [8.273, 2.939, 18.402], [4.848, 1.712, 20.124], [1.257, 0.598, 23.724], [6.512, 5.8, 21.762], [6.513, 3.079, 21.962], [3.009, 9.804, 23.35], [1.004, 8.232, 16.238], [10.113, 3.384, 15.601], [8.912, 5.043, 11.582], [1.977, 1.208, 12.366], [6.637, 4.791, 14.658], [0.869, 5.11, 15.4], [2.699, 4.357, 15.799], [3.815, 7.732, 13.753], [3.08, 1.812, 18.29], [4.574, 8.188, 16.136], [10.067, 1.68, 18.32], [4.375, 5.558, 15.298], [8.219, 9.674, 19.856], [7.679, 10.217, 14.717], [9.736, 9.868, 15.532], [8.453, 8.158, 16.389], [9.867, 6.736, 15.606], [6.669, 1.256, 15.813], [7.53, 8.589, 13.451], [9.974, 9.509, 18.008], [8.61, 4.839, 15.146], [2.732, 9.416, 15.552]]}, "structure_after_r2SCAN": {"cell_angstrom": [10.5, 10.5, 29.0], "elements": "O O O O O O O O O O Si O O Si O Si O Si Si Si O O Si O Si Si O O O O O O O O O Si Si Si Si O O O O Si Si Si Si O O O O O O Si O Si Si Si O Si Si O O O Si O O O O O O O Hf O O Hf O O O Hf Hf O Hf O Hf Hf Hf Hf O Hf O O Hf O O O Hf Hf Hf O O O O O O O O O O O O Hf Hf O Hf Hf O O O Hf O O Hf O O O O O Hf O O O O O O Hf O O Hf O O O O Hf O Sn O O Sn O Sn O O O O O O O Dy O Dy Dy Sn O O Dy", "tags": "0000001010011001100101110011100000010111111100110101001010111010101111111112112222111122112121221122222111122212112212111111212121221221221122221111111111111111111111", "positions_angstrom": [[5.554, 1.892, 6.197], [6.562, 4.452, 5.689], [10.26, 9.547, 7.634], [0.335, 1.472, 8.753], [4.855, 10.169, 7.562], [3.696, 0.195, 5.221], [0.65, 3.93, 12.483], [0.95, 10.071, 5.308], [0.178, 1.819, 14.325], [6.982, 8.707, 7.662], [5.445, 3.518, 6.491], [6.368, 6.928, 14.47], [4.477, 0.906, 11.493], [2.313, 3.588, 6.125], [0.058, 5.784, 7.9], [3.458, 7.243, 9.465], [2.539, 5.705, 12.592], [0.138, 5.9, 6.286], [1.889, 1.726, 8.357], [3.08, 7.176, 12.31], [4.656, 7.613, 8.467], [2.527, 5.958, 9.052], [4.793, 7.084, 14.884], [7.869, 3.368, 9.289], [2.177, 0.62, 5.681], [10.296, 10.442, 8.963], [6.591, 4.776, 12.656], [1.014, 9.994, 14.135], [9.399, 2.473, 11.098], [8.821, 9.131, 5.604], [3.919, 3.954, 6.033], [5.776, 3.847, 8.081], [0.394, 7.495, 5.936], [2.238, 0.575, 7.289], [6.264, 9.827, 5.421], [5.886, 0.154, 11.149], [7.304, 8.705, 6.049], [3.106, 1.718, 11.243], [0.899, 5.759, 9.265], [9.424, 8.191, 13.856], [8.758, 0.55, 9.314], [6.62, 5.552, 10.2], [2.441, 8.516, 9.491], [2.273, 4.11, 12.581], [7.601, 5.665, 6.131], [6.919, 4.729, 8.885], [8.237, 1.94, 10.053], [6.276, 9.784, 12.451], [7.612, 5.646, 7.754], [3.121, 3.347, 11.426], [9.173, 5.46, 5.685], [1.864, 8.213, 12.019], [2.057, 3.175, 7.672], [10.387, 9.056, 6.092], [0.295, 9.682, 10.294], [5.102, 0.3, 6.077], [7.437, 5.693, 11.614], [5.566, 8.991, 8.427], [0.506, 4.38, 9.995], [1.574, 1.01, 13.88], [10.072, 3.939, 11.259], [7.103, 7.134, 5.594], [4.024, 7.095, 10.998], [1.957, 2.213, 5.259], [1.2, 8.386, 10.539], [1.336, 4.87, 5.775], [5.751, 9.605, 9.904], [7.499, 7.252, 11.934], [2.841, 3.494, 13.952], [0.41, 7.018, 10.183], [2.76, 1.492, 9.68], [6.926, 1.372, 10.844], [4.809, 2.921, 18.373], [8.497, 2.258, 16.133], [8.284, 6.816, 19.866], [1.261, 7.1, 22.066], [5.832, 3.173, 15.2], [9.93, 4.048, 17.686], [8.261, 5.735, 23.542], [10.012, 4.435, 23.171], [4.764, 1.851, 22.069], [4.764, 5.732, 23.538], [10.016, 5.476, 19.408], [8.158, 1.601, 19.862], [1.228, 2.754, 18.31], [8.159, 8.145, 18.153], [6.51, 9.684, 23.168], [6.514, 4.439, 23.169], [10.042, 6.786, 17.886], [6.488, 0.182, 19.457], [6.51, 8.212, 21.776], [4.737, 6.863, 19.886], [1.26, 1.85, 22.07], [1.238, 6.841, 19.894], [1.26, 8.54, 23.591], [8.259, 0.482, 23.545], [4.768, 8.137, 18.173], [9.992, 0.148, 19.503], [10.009, 9.686, 23.169], [3.012, 2.961, 21.784], [10.012, 2.962, 21.783], [8.258, 8.541, 23.588], [4.765, 3.292, 23.595], [4.698, 9.569, 19.648], [1.268, 9.548, 19.657], [2.971, 6.933, 17.968], [1.324, 4.355, 19.509], [4.758, 0.482, 23.541], [10.012, 8.211, 21.779], [3.011, 8.213, 21.779], [2.928, 0.897, 14.799], [8.261, 7.1, 22.064], [3.031, 5.571, 19.439], [6.392, 1.529, 17.821], [4.76, 7.1, 22.064], [3.012, 4.435, 23.171], [1.286, 1.535, 19.978], [1.262, 5.731, 23.539], [6.444, 6.836, 17.986], [6.55, 5.47, 19.46], [8.339, 4.314, 19.672], [1.443, 2.845, 16.328], [1.21, 8.136, 18.158], [2.943, 9.476, 17.704], [8.262, 3.292, 23.595], [6.464, 9.38, 17.856], [10.009, 5.683, 21.583], [4.717, 4.336, 19.759], [8.262, 1.849, 22.07], [3.334, 4.27, 17.608], [1.261, 3.289, 23.598], [3.004, 0.434, 21.584], [6.534, 4.037, 17.965], [3.011, 5.684, 21.584], [10.007, 0.433, 21.585], [2.984, 0.202, 19.453], [4.761, 8.54, 23.592], [6.508, 0.434, 21.584], [8.262, 2.85, 18.227], [4.858, 1.608, 19.94], [1.258, 0.481, 23.543], [6.513, 5.684, 21.581], [6.514, 2.962, 21.781], [3.01, 9.687, 23.169], [1.0, 8.209, 16.081], [10.126, 3.383, 15.498], [8.938, 5.063, 11.51], [1.965, 1.218, 12.294], [6.664, 4.792, 14.585], [0.892, 5.101, 15.291], [2.713, 4.349, 15.689], [3.818, 7.722, 13.688], [3.075, 1.74, 18.132], [4.621, 8.188, 16.027], [10.066, 1.584, 18.118], [4.365, 5.566, 15.226], [8.222, 9.577, 19.699], [7.723, 10.206, 14.621], [9.755, 9.867, 15.438], [8.442, 8.118, 16.229], [9.899, 6.74, 15.434], [6.651, 1.262, 15.62], [7.553, 8.581, 13.385], [9.97, 9.43, 17.852], [8.647, 4.832, 14.997], [2.75, 9.362, 15.403]]}, "notes_on_the_results": {"known_limit": "Where our DFT code holds a lanthanide's 4f shell in the core, it uses pslibrary's PAW files with an added f projector. That projector was set by agreement with VASP, so a repeat in VASP isn't wholly independent. "}, "run_times": ["melt and quench of 2 cells with the learned potential PET-MAD, 64 runs (166 atoms): 2,540 to 7,335 s each on 4 vCPUs (AMD EPYC, Intel Xeon).", "r²SCAN relaxation in our DFT code, 127 runs (166 atoms): 110 to 2,167 s each on 16 vCPUs (AMD EPYC, Intel Xeon).", "HSE06 single point in our DFT code, 3 runs (166 atoms): 571 to 743 s each on 16 vCPUs (AMD EPYC)."]}